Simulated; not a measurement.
{"formula": "LaCu7Zn5", "space_group": "Imm2", "property": "optical response and colour of a metal", "method": {"name": "r²SCAN", "program": "dft", "known_error": "In our tests on 21 metals, its reflectance near 633 nm missed the measured one by 4 percentage points in the median, but by 19 to 28 in copper, TiN and AuAl₂, and in an earlier test by 38 in VN."}, "notes": ["The spectrum is that of independent particles, without local fields or spin–orbit coupling. The free electrons' damping isn't calculated, but taken as 0.1 eV. The transitions between bands are smeared by 0.1 eV, and their lifetimes, which would smooth peaks and dips, are left out.", "A reflectance is a flat surface's at normal incidence, and the colour is that of its mirror reflection in daylight. They and ε are means over polarisations. The film is free-standing and has that mean ε, and the sunlight is AM1.5G. The sphere is far smaller than the wavelength, and a value for a range is a mean over photon energy.", "r²SCAN puts the filled d bands of Cu too high, so any transitions from them begin too low, in a true metal by some tenths of an eV. r²SCAN misplaces the f levels of La, so the transitions from or to them are unreliable.", "The lowest plasmon is taken as the first energy at which ε₁ rises through zero with an ε₂ under 2, or under 5 if that zero is sharp. The strongest peak of energy loss can lie far higher. Over 8 eV ε₁ often grazes zero, so the plasmon can be many eV wide, and another zero could have counted. Its energy hasn't been tested against measurement."], "structure": {"cell": {"a": 4.833, "b": 8.809, "c": 8.752}, "sites": [["La", "2a", 0, 0, 0], ["Cu", "2a", 0, 0, 0.3561], ["Cu", "2a", 0, 0, 0.6375], ["Cu", "2b", 0, 0.5, 0.7314], ["Cu", "4d", 0, 0.2613, 0.4937], ["Cu", "4d", 0, 0.3587, 0.992], ["Zn", "2b", 0, 0.5, 0.2561], ["Zn", "8e", 0.2487, 0.2528, 0.744]], "relaxed_in": "r²SCAN", "starting_structure": "a calculated one from the Alexandria database"}, "values": {"unscreened_plasma_energy_of_free_electrons_eV": 4.84, "least_unscreened_plasma_energy_over_polarisations_eV": 4.54, "polarisation_of_plasmon_and_onset": "none, as they are those of the mean ε", "lowest_plasmon_eV": 12.28, "interband_onset_eV": null, "reflectance_percent": {"450 nm": 59, "550 nm": 63, "633 nm": 73, "650 nm": 74}, "permittivity_at_633_nm": {"ε1": -15, "ε2": 14}, "interband_ε2": {"0.5 eV": 114, "0.75 eV": 87, "1 eV": 54, "1.25 eV": 32, "1.5 eV": 22, "2 eV": 13, "3 eV": 9.0, "5 eV": 6.3}, "plasmonic_quality_−ε1/ε2_at_633_nm": 1.1, "colour_CIELAB": {"L*": 85, "a*": 5, "b*": 6, "C*": 7}, "sunlight_absorbed_by_an_opaque_piece_percent": 27, "daylight_through_a_10_nm_film_percent": 31, "width_of_hyperbolic_range_eV": 0.0, "absorption_of_a_small_sphere_in_water_um2_per_um3": {"400 to 700 nm": 21, "700 to 1350 nm": 2.9}, "mean_interband_ε2_from_800_to_2500_nm": 57}, "ground_state": {"method": "r²SCAN", "program": "dft", "energy_above_hull_meV_per_atom": 69, "magnetic_order": "none"}, "notes_on_the_results": {"notes": ["The free electrons' plasma energy is 4.84 eV (4.5 along a, 5.0 along b and 4.9 along c). With the transitions between bands, the lowest plasmon lies at 12.28 eV, where the mean ε₁ rises through zero and ε₂, with the free electrons' part, is 1.1.", "The mean ε₂ of the transitions between bands is already over 1 at 0.3 eV, the lowest energy that is looked at, so no onset is given. A clear window, in which it stays under 1 just above the plasmon, is looked for only where the plasmon lies under 5 eV.", "The absorption of a small sphere of it in water has no strong, clear peak between 0.5 and 5 eV, but rises to 84 μm² per μm³ by 5 eV. The sphere's plasmon needs ε₁ near −3.5 and a small ε₂."]}, "run_times": {"this_property": ["r²SCAN single point with independent-particle optics (13 atoms, 320 k-points, 80-point k-mesh for the optics, 174 bands, k·p interpolation between the k-points): 2.9 min on 4 vCPUs (Intel Xeon)."]}}